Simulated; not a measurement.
{"step": "N• + H₂ → N–H + H", "site": "a dangling bond on N, backed by two Si and one Ga", "place": "1.1 Å into the amorphous Si₃N₄ from interface 1, the metal face, (0001), of Al₀.₂₅Ga₀.₇₅N under Si₃N₄", "stack": "Si₃N₄ on the polar faces of Al₀.₂₅Ga₀.₇₅N", "series": ["the step X• + H₂ → X–H + H (X is the site's own atom), at the dangling bonds in a stack of Si₃N₄ on the polar faces of Al₀.₂₅Ga₀.₇₅N", "X• + H₂ → X–H + H (X is the site's own atom), at the dangling bond that H152 leaves in a stack of Si₃N₄ on the polar faces of Al₀.₂₅Ga₀.₇₅N, and in stacks of the same bonding, by the channel's share of Al"], "model": "The clean cell has 292 atoms and is 11.5 × 11.5 Å in the plane. It repeats 12 Å of Al₀.₂₅Ga₀.₇₅N and 11 Å of amorphous Si₃N₄, with no vacuum. In the plane the Al₀.₂₅Ga₀.₇₅N has r²SCAN's lattice constant of GaN (a = 3.184 Å). About a quarter of each plane's cations are Al, at random, but its band edges are an ordered alloy's. The film is one small network of about 3.0 g/cm³, which stands in for the glass. 10% of its atoms are H, which its band edges and permittivity leave out. Interface 1 has ten Ga–N and three Al–N bonds to the film. Interface 2 has seven N–Si bonds to the film, with three threefold N atoms left unbonded to it. Both faces' bonding was chosen by counting electrons, to fill every bond and to offset the crystal's polarisation. In r²SCAN the highest filled level, which lies mostly on N in the film, is 0.5 eV over the channel's valence edge. The cell has one twofold N atom, five fourfold N atoms and one fivefold Si atom. The cell has the bonds of a model of Si₃N₄ on the polar faces of GaN. That is one of 48 networks that were annealed by switching bonds under a model of springs, with 21 H atoms on chosen sorts of site. The learned potential PET-MAD relaxed the lowest, and r²SCAN chose among eight for a low energy, a clean gap, a small field in the channel and a usual density. The cell was aged until 47 anneals and pushes with PET-MAD proposed nothing that r²SCAN put 0.01 eV lower. r²SCAN then relaxed its atoms and its period. A real interface has many local structures, and this is only one.", "method": "Plane-wave PAW DFT in our DFT code, with waves that fade out about a cutoff of 510 eV and end at 561, the one k-point (¼, ¼, ¼) and 0.01 eV of Gaussian smearing. A model of springs sketched routes for this step, with its possible partners and the sides from which they meet. A learned potential followed those, and proposed 2 routes. The meta-GGA r²SCAN took a single point at each one's top, and relaxed the ends of each, with all atoms free in a fixed lattice. It ran a climbing-image nudged elastic band of five inner images on 2 of them, and the one with about the lowest top is given, with a preference for the named bonds and for low ends. The screened hybrid HSE06 then relaxed that route's ends and band again. The values in the double range-separated hybrid HISS and the long-range corrected hybrid LC-ωPBE are single points on HSE06's structures. The values in r²SCAN+rVV10 and the GGA RPBE are single points on r²SCAN's structures. The periodic images of each stage's fitted dipole are removed by this study's own model of layered dielectrics. Every functional's start, top and end were solved with a search for lower electronic states. This is one step at one site of one model, and another mechanism can be lower. The energies have no vibrations, tunnelling or temperature.", "known_errors": "Against 10 measured activation energies of H₂'s reaction with dangling bonds and of the H's loss, with zero-point terms, HSE06 was 0.35 eV off on average (16% of their size). That missed our marks, but beat predicting no change between like cases. The others' mean misses were: HISS 0.36 eV (17%), r²SCAN 0.39 eV (18%). At the Si and Ge of a channel, its barriers counted from H₂ in the gas were on average 0.33 eV too low (21%), and its energies to free an H atom 0.48 eV too high (18%). Some of the measured barriers count from H₂ dissolved in the oxide, which could move that first error by 0.1 eV (6%) either way. Those are all in Si, SiGe, SiC or SiO₂, and no other material's, passivant's or step's energy was checked. In 162 cases drawn at random, a wider search from another seed found a top over 0.1 eV lower in r²SCAN for 11, by up to 1.05 eV (65% of its barrier). In 124 cases, VASP's r²SCAN barrier on the same structures differed by 0.01 eV on average (0.9%). A site alone was relaxed once from the clean stack's structure, with no search for lower forms. ", "notes": ["In HSE06 and r²SCAN the H that is given off ends bonded to Al136 and H159, and not as a free atom.", "In r²SCAN the path passes a well of at least 0.25 eV, so it is more than one step, and only one of its tops was climbed."], "conventions": "The reaction energy is the end's less the start's. Each is this route's own local minimum, with the reactants or the products side by side, and their lowest form can lie well under it. Atoms keep their numbers in the clean stack, but for added ones and the site's own H, which follow those, and z runs across the layers. Each near atom is given in one periodic image, so a bond may cross the cell's edge. An IAO charge is an atom's charge in our DFT code's intrinsic atomic orbitals.", "bonds_in_HSE06": {"broken": ["Al136–H159", "H293–H294"], "formed": ["Al136–H294", "N151–H293", "H159–H294"]}, "barrier_eV": {"HSE06": 0.17, "HISS": 0.17, "LC-ωPBE": 0.16, "r²SCAN": 0.18, "r²SCAN+rVV10": 0.18, "RPBE": 0.2}, "reverse_barrier_eV": {"HSE06": 2.03, "HISS": 2.04, "LC-ωPBE": 2.07, "r²SCAN": 1.88, "r²SCAN+rVV10": 1.89, "RPBE": 1.85}, "reaction_energy_eV": {"HSE06": -1.86, "HISS": -1.87, "LC-ωPBE": -1.91, "r²SCAN": -1.7, "r²SCAN+rVV10": -1.7, "RPBE": -1.66}, "eV over the neutral dangling bond alone and H₂ in the gas": {"start": {"HSE06": 1.85, "HISS": 1.83, "LC-ωPBE": 1.87, "r²SCAN": 1.83, "r²SCAN+rVV10": 1.71, "RPBE": 2.19}, "top": {"HSE06": 2.03, "HISS": 2.0, "LC-ωPBE": 2.03, "r²SCAN": 2.01, "r²SCAN+rVV10": 1.9, "RPBE": 2.39}, "end": {"HSE06": -0.01, "HISS": -0.03, "LC-ωPBE": -0.04, "r²SCAN": 0.13, "r²SCAN+rVV10": 0.01, "RPBE": 0.54}}, "eV over the neutral passivated site alone and a free H atom": {"start": {"HSE06": 1.51, "HISS": 1.63, "LC-ωPBE": 1.75, "r²SCAN": 1.19, "r²SCAN+rVV10": 1.11, "RPBE": 1.34}, "top": {"HSE06": 1.69, "HISS": 1.8, "LC-ωPBE": 1.91, "r²SCAN": 1.37, "r²SCAN+rVV10": 1.3, "RPBE": 1.53}, "end": {"HSE06": -0.35, "HISS": -0.23, "LC-ωPBE": -0.16, "r²SCAN": -0.51, "r²SCAN+rVV10": -0.59, "RPBE": -0.32}}, "reaction_energy_between_the_separated_parts_eV": {"HSE06": 0.34, "HISS": 0.2, "LC-ωPBE": 0.13, "r²SCAN": 0.64, "r²SCAN+rVV10": 0.6, "RPBE": 0.86}, "agreement_of_the_functionals": {"spread_of_the_barrier": "0.04 eV, or 24% of HSE06's barrier", "all_give_the_reaction_energy_one_sign": true}, "paths": {"HSE06": {"distance_along_it_angstrom": [0.0, 0.84, 2.01, 3.13, 4.65, 6.07, 7.66], "uncorrected_energy_eV": [0.0, 0.17, -0.09, -0.83, -0.84, -1.52, -1.86], "lengths_angstrom": {"Al136–H159": [1.6, 1.6, 1.59, 1.6, 1.61, 1.73, 2.15], "Al136–H294": [3.43, 3.8, 3.94, 3.41, 2.12, 1.76, 1.75], "N151–H293": [2.36, 2.12, 1.32, 1.03, 1.03, 1.03, 1.03], "H159–H294": [3.38, 3.93, 3.77, 3.35, 2.03, 1.27, 0.95], "H293–H294": [0.75, 0.73, 0.97, 1.73, 2.03, 3.05, 3.44]}}, "r²SCAN": {"distance_along_it_angstrom": [0.0, 0.83, 1.98, 3.07, 4.7, 6.34, 7.88], "uncorrected_energy_eV": [0.0, 0.18, -0.04, -0.85, -0.59, -1.35, -1.7], "lengths_angstrom": {"Al136–H159": [1.59, 1.6, 1.59, 1.6, 1.6, 1.74, 2.18], "Al136–H294": [3.44, 3.78, 3.92, 3.68, 2.24, 1.73, 1.77], "N151–H293": [2.38, 2.1, 1.4, 1.03, 1.03, 1.03, 1.03], "H159–H294": [3.39, 3.92, 3.75, 3.69, 2.16, 1.31, 0.92], "H293–H294": [0.75, 0.73, 0.9, 1.89, 1.9, 3.02, 3.51]}}}, "hydrogen's_vibrations_in_r²SCAN": {"moving_atoms_with_all_others_held": ["H159", "H293", "H294"], "harmonic_modes_per_cm": {"start": [408, 570, 681, 712, 781, 811, 1124, 1891, 4112], "top": ["575i", 399, 669, 682, 714, 916, 1103, 1887, 4436], "end": [365, 557, 783, 815, 1075, 1188, 1389, 1993, 2997]}, "zero_point_energy_to_add_eV": {"barrier": {"H": -0.018, "D": -0.012}, "reverse_barrier": {"H": -0.022, "D": -0.016}, "reaction_energy": {"H": 0.004, "D": 0.003}}}, "rates": {"about": "Estimates as (kT/h) exp(−barrier/kT), with any zero-point term above, and with no entropy or tunnelling. They are for atoms that already lie as at that end, so the supply of a reactant isn't in them. A barrier under 0.15 eV has none, nor has a path with no top between its ends, or an end that is held or that lies over a dip. The isotope ratio is from the harmonic partition functions of the modes above. An error of 0.1 eV is a factor of 18 at 125 °C, and of 6 at 400 °C.", "forward at 125 °C": {"log10_per_second": {"HSE06": 11.0, "HISS": 11.0, "r²SCAN": 10.9, "r²SCAN+rVV10": 10.9, "RPBE": 10.6}, "spread_in_decades": 0.4, "rate_over_that_with_D_for_every_moving_H": 1.3}, "forward at 400 °C": {"log10_per_second": {"HSE06": 12.0, "HISS": 12.0, "r²SCAN": 11.9, "r²SCAN+rVV10": 11.9, "RPBE": 11.8}, "spread_in_decades": 0.2, "rate_over_that_with_D_for_every_moving_H": 1.3}, "reverse at 125 °C": {"log10_per_second": {"HSE06": -12.5, "HISS": -12.6, "LC-ωPBE": -13.0, "r²SCAN": -10.6, "r²SCAN+rVV10": -10.7, "RPBE": -10.2}, "spread_in_decades": 2.8, "rate_over_that_with_D_for_every_moving_H": 1.2}, "reverse at 400 °C": {"log10_per_second": {"HSE06": -1.9, "HISS": -2.0, "LC-ωPBE": -2.2, "r²SCAN": -0.8, "r²SCAN+rVV10": -0.8, "RPBE": -0.5}, "spread_in_decades": 1.7, "rate_over_that_with_D_for_every_moving_H": 1.2}}, "electrons_in_HSE06": {"gap of Al₀.₂₅Ga₀.₇₅N, eV": 3.72, "start": {"iao_charges": {"H293": 0.09, "H294": -0.01, "N151": -0.76}, "hirshfeld_spins": {"N151": 0.61, "N243": 0.09}, "localised orbitals over the valence edge of Al₀.₂₅Ga₀.₇₅N": [{"eV": 2.46, "spin": "down", "filling": 0.0, "largest_shares": {"N151": 0.55, "N243": 0.09}}]}, "top": {"iao_charges": {"H293": 0.14, "H294": -0.04, "N151": -0.76}, "hirshfeld_spins": {"N151": 0.62}, "localised orbitals over the valence edge of Al₀.₂₅Ga₀.₇₅N": [{"eV": 2.49, "spin": "down", "filling": 0.0, "largest_shares": {"N151": 0.56}}]}, "end": {"iao_charges": {"H293": 0.3, "H294": -0.06, "N151": -0.93}, "hirshfeld_spins": {"Al136": 0.19, "H159": 0.19, "H294": 0.13, "Ga142": 0.06}, "localised orbitals over the valence edge of Al₀.₂₅Ga₀.₇₅N": [{"eV": 2.25, "spin": "up", "filling": 1.0, "largest_shares": {"H159": 0.27, "H294": 0.21, "Al136": 0.1, "H186": 0.06}}]}}, "ends_in_HSE06": {"start": [{"atom": "H293", "bonds_angstrom": {"H294": 0.749}}, {"atom": "H294", "bonds_angstrom": {"H293": 0.749}}, {"atom": "N151", "bonds_angstrom": {"Si208": 1.777, "Si211": 1.817, "Ga148": 1.987}, "bond_angles_degrees": [109.4, 120.6, 122.4]}], "end": [{"atom": "H293", "bonds_angstrom": {"N151": 1.03}}, {"atom": "H294", "bonds_angstrom": {"H159": 0.947, "Al136": 1.749}, "bond_angles_degrees": [101.5]}, {"atom": "N151", "bonds_angstrom": {"H293": 1.03, "Si208": 1.824, "Si211": 1.83, "Ga148": 1.963}, "bond_angles_degrees": [103.8, 104.5, 105.3, 106.2, 116.5, 118.8]}]}, "near_atoms_in_HSE06_angstrom": {"start": {"H294": [-0.23, -0.47, 0.38], "H293": [0.27, 0.06, 0.55], "Ga148": [-1.73, -0.43, -1.02], "Al141": [0.46, 1.79, -0.89], "Ga138": [1.43, -1.25, -0.78], "N276": [0.16, 1.93, 1.0], "N151": [-2.06, 0.02, 0.88], "N122": [-0.39, -1.81, -1.46], "N125": [1.76, 0.56, -1.51], "N261": [1.86, -1.07, 1.11], "N123": [-1.23, 1.35, -1.6], "Si211": [-1.44, 1.57, 1.58], "N185": [-0.67, -1.76, 2.37], "H186": [-0.81, -2.46, 1.63], "Si193": [0.99, -1.36, 2.55], "Al136": [-0.85, -3.58, -0.92], "N253": [-2.71, 2.54, 0.94], "H159": [-0.96, -3.75, 0.66], "Si208": [-3.59, -0.72, 1.41], "N275": [-1.58, 1.53, 3.32], "Si199": [-2.05, -1.77, 3.42], "N266": [-3.78, -2.33, 0.83], "N243": [-4.65, 0.49, 0.95], "N169": [-3.52, -0.97, 3.07], "N129": [-2.62, -3.99, -1.5], "N121": [0.49, -4.84, -1.48], "N291": [0.33, -4.44, 2.82], "H156": [-3.34, 5.71, 1.8]}, "top, those over 0.1 Å from the start": {"H294": [0.0, 0.0, 0.0], "H293": [0.01, -0.39, 0.62]}, "end, those over 0.1 Å from the start": {"H294": [-0.97, -4.11, 0.66], "H293": [-1.21, -0.74, 1.32], "N151": [-1.88, -0.08, 0.9], "N261": [1.75, -1.0, 1.1], "N185": [-0.64, -1.89, 2.45], "H186": [-0.74, -2.63, 1.75], "H159": [-1.15, -5.03, 0.53]}}, "other_routes_in_r²SCAN": ["Its top lies 0.03 eV over the given one's."], "run_times": ["r²SCAN relaxation in our DFT code (292 atoms): 58 s on 16 vCPUs (AMD EPYC).", "r²SCAN single point with a search for lower states in our DFT code, 5 runs (291 to 293 atoms): 137 to 575 s each on 16 vCPUs (AMD EPYC, Intel Xeon).", "sketches of the reaction's routes from a model of springs: 4 s on 2 vCPUs (AMD EPYC).", "searches for saddles and their ends with a learned potential, and not DFT (293 atoms): 30 s on one shared H100.", "r²SCAN single point in our DFT code, 2 runs (293 atoms): 75 to 174 s each on 16 vCPUs (AMD EPYC, Intel Xeon).", "r²SCAN relaxation of a reaction's end in our DFT code, 5 runs (291 to 293 atoms): 152 to 387 s each on 16 vCPUs (AMD EPYC, Intel Xeon).", "r²SCAN elastic band in our DFT code, 2 runs (293 atoms): 1,235 to 2,545 s each on 32 vCPUs (AMD EPYC, Intel Xeon).", "HSE06 relaxation in our DFT code (292 atoms): 342 s on 16 vCPUs (AMD EPYC).", "HSE06 single point with a search for lower states in our DFT code, 5 runs (291 to 293 atoms): 37 to 46 s each on one H200.", "HSE06 relaxation of a reaction's end in our DFT code, 3 runs (291 to 293 atoms): 21 to 25 s each on one H200.", "HSE06 elastic band in our DFT code (293 atoms): 273 s on one H200.", "HISS single point with a search for lower states in our DFT code, 5 runs (291 to 293 atoms): 48 to 80 s each on one H200.", "RPBE single point with a search for lower states in our DFT code, 5 runs (291 to 293 atoms): 109 to 283 s each on 16 vCPUs (AMD EPYC, Intel Xeon).", "r²SCAN+rVV10 single point with a search for lower states in our DFT code, 5 runs (291 to 293 atoms): 213 to 268 s each on 16 vCPUs (AMD EPYC, Intel Xeon).", "LC-ωPBE single point with a search for lower states in our DFT code, 5 runs (291 to 293 atoms): 70 to 86 s each on one H200.", "r²SCAN displacements of hydrogen in our DFT code, 3 runs (293 atoms): 898 to 1,707 s each on 16 vCPUs (AMD EPYC, Intel Xeon)."]}